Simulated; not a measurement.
{"formula": "Ba2Pt6GaAs", "space_group": "R-3m", "property": "relaxed structure and formation energy", "method": {"name": "r²SCAN", "program": "our DFT code", "known_error": "On alloys and other crystals with few anions or none in our tests, it missed measured formation enthalpies by 0.05 eV per atom and volumes by 1.5% on average. Its competing phases and elements may have used any of our builds. Put on one zero, their energies agreed within 0.13 meV per atom in nine of ten, but about one magnetic run in fifty ended in another state."}, "notes": ["A learned potential took the relaxation's first steps, and DFT finished it. No distortion of lower symmetry was looked for, except any that an order of spins or orbitals brings, so the crystal may be unstable against one.", "The values with spin–orbit coupling rest on a further run, with no atom moved. All the others leave it out. In our tests on six compounds, our DFT code and VASP differed by 0.01 eV per atom on average in the coupling's effect on the formation energy.", "The hull is built from a list of measured and predicted phases of these elements, in the same method. Most of those were relaxed by a learned potential and then loosely by DFT, which in a few left the potential's cell as it was.", "In our tests the cohesive energies of 22 transition metals missed by 0.4 eV per atom on average, and a compound carries its elements' errors in proportion.", "The states at the Fermi level are averaged over about 0.1 eV.", "Our list of phases has no other structure of this formula, so none was compared."], "structure": {"cell": {"a": 6.691, "c": 16.932}, "sites": [["Ba", "6c", 0, 0, 0.2897], ["Pt", "18h", 0.1345, 0.8655, 0.1177], ["Ga", "3a", 0, 0, 0], ["As", "3b", 0, 0, 0.5]], "relaxed_in": "r²SCAN", "before_relaxation": {"source": "a calculated one from the Alexandria database", "space_group": "R-3m", "cell": {"a": 6.764, "c": 17.029}, "sites": [["Ba", "6c", 0, 0, 0.2903], ["Pt", "18h", 0.1342, 0.8658, 0.1184], ["Ga", "3a", 0, 0, 0], ["As", "3b", 0, 0, 0.5]]}}, "values": {"formation_energy_eV_per_atom": -0.775, "energy_above_hull_meV_per_atom": 53, "cohesive_energy_eV_per_atom": 5.16, "band_gap_eV": 0.0, "states_at_fermi_level_per_eV_per_atom": 0.42, "unenhanced_sommerfeld_coefficient_mJ_per_K2_per_mol_of_atoms": 0.99, "density_g_per_cm3": 12.06, "volume_Å3_per_atom": 21.88, "magnetic_order": "none", "formation_energy_with_spin_orbit_eV_per_atom": -0.727, "band_gap_with_spin_orbit_eV": 0.0, "states_at_fermi_level_with_spin_orbit_per_eV_per_atom": 0.44, "dimensions_of_bonding": 3, "is_polar": false, "nearest_neighbours_Å": {"Pt–As": 2.45, "Pt–Ga": 2.53, "Ba–Pt": 3.3}, "neighbours": {"Ba": "12 Pt (3 at 3.30, 3 at 3.57 and 6 at 3.59 Å), 1 As at 3.56 Å, 3 Ga at 3.93 Å and 3 Ba at 4.14 Å", "Pt": "1 As at 2.45 Å, 1 Ga at 2.53 Å, 4 Pt (2 at 2.70 and 2 at 2.84 Å) and 4 Ba (1 at 3.30, 1 at 3.57 and 2 at 3.59 Å)", "Ga": "6 Pt at 2.53 Å and 6 Ba at 3.93 Å [icosahedron]", "As": "6 Pt at 2.45 Å and 2 Ba at 3.56 Å"}, "lowest_mixture_of_other_formulas": [{"formula": "Ba3Pt11Ga4", "space_group": "C2/m", "share_of_atoms": 0.45, "formation_energy_eV_per_atom": -0.824, "structure_is_from": "our own calculations"}, {"formula": "Ba2Pt8As", "space_group": "Amm2", "share_of_atoms": 0.358, "formation_energy_eV_per_atom": -0.677, "structure_is_by_analogy": true}, {"formula": "BaPtAs", "space_group": "P2_13", "share_of_atoms": 0.175, "formation_energy_eV_per_atom": -1.157, "structure_is_from": "the Materials Project"}, {"formula": "BaPt4As6", "space_group": "C2/c", "share_of_atoms": 0.017, "formation_energy_eV_per_atom": -0.776, "structure_is_from": "the Materials Project"}], "energy_above_that_mixture_meV_per_atom": 53}, "notes_on_the_results": {"notes": ["The formation energy is relative to bcc Ba, fcc Pt, α-Ga and black As (not its usual form).", "No lower state came from starting with parallel spins."]}, "run_times": {"relaxation_and_ground_state": ["The learned potential PET-MAD, first guess at the structure, which DFT may not use (10 atoms): 14 s on 4 vCPUs (AMD EPYC).", "Our DFT code, r²SCAN single point, 5 runs (10 atoms): from 9 s (196 k-points, light settings) to 19 s (196 k-points, spin-polarised, light settings) on 4 vCPUs (AMD EPYC), summing to 68 s.", "Our DFT code, r²SCAN relaxation (10 atoms, 6×6×6 k-mesh, 5 steps): 7 s on 16 vCPUs (AMD EPYC).", "Our DFT code, r²SCAN single point with band energies (10 atoms, 6×6×6 k-mesh, bands at 111 k-points): 6 s on 16 vCPUs (AMD EPYC).", "Our DFT code, r²SCAN single point with density of states (10 atoms, 108 k-points, 864-point k-mesh for the density of states): 10 s on 16 vCPUs (AMD EPYC).", "Our DFT code, r²SCAN+SOC single point with density of states (10 atoms, 108 k-points, 864-point k-mesh for the density of states): 29 s on 16 vCPUs (AMD EPYC).", "Together these used 19 vCPU-minutes."]}}